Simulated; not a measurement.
{"formula": "Y5As2O10Cl", "space_group": "C2/m", "property": "electric field gradients and quadrupole couplings", "method": {"name": "r²SCAN", "program": "dft", "known_error": "In our tests on 74 crystals, 83 quadrupole couplings of various elements lay typically 10% from the measured ones, and within 25% four times in five, though small ones can be far off."}, "notes": ["The gradients are for atoms at rest. Vzz is the tensor's principal value of largest size. A coupling is the size of eQVzz/h, for the isotope's tabulated quadrupole moment Q (Stone, IAEA, INDC(NDS)-0833, 2021). A site's number counts its element's sites in the structure's order.", "The remaining notes are on the crystal's structure and ground state.", "The gap in r²SCAN is typically 20 to 30% too narrow, by our tests."], "caution": "Some of these results are doubtful; see the notes after them.", "structure": {"cell": {"a": 11.945, "b": 5.522, "c": 8.693, "beta": 115.13}, "sites": [["Y", "2a", 0, 0, 0], ["Y", "4i", 0.257, 0, 0.8793], ["Y", "4i", 0.4987, 0, 0.2907], ["As", "4i", 0.2143, 0, 0.3947], ["O", "4i", 0.3657, 0, 0.4094], ["O", "8j", 0.1198, 0.2524, 0.9115], ["O", "8j", 0.1415, 0.2379, 0.2424], ["Cl", "2c", 0, 0, 0.5]], "relaxed_in": "r²SCAN", "starting_structure": "a guess, made by putting other elements into another crystal's structure, and relaxing or resizing it with learned potentials"}, "values": {"sites": {"Y1": {"Vzz_1e21_V_per_m2": -5.81, "asymmetry": 0.69}, "Y2": {"Vzz_1e21_V_per_m2": 10.4, "asymmetry": 0.06}, "Y3": {"Vzz_1e21_V_per_m2": -7.27, "asymmetry": 0.94}, "As": {"Vzz_1e21_V_per_m2": -25.3, "asymmetry": 0.18, "isotope": "75As", "quadrupole_coupling_size_MHz": 190, "highest_NQR_line_MHz": 95.6}, "O1": {"Vzz_1e21_V_per_m2": 8.4, "asymmetry": 0.17, "isotope": "17O", "quadrupole_coupling_size_MHz": 5.2, "highest_NQR_line_MHz": 1.55}, "O2": {"Vzz_1e21_V_per_m2": 0.95, "asymmetry": 0.56, "isotope": "17O", "quadrupole_coupling_size_MHz": 0.587, "highest_NQR_line_MHz": 0.167}, "O3": {"Vzz_1e21_V_per_m2": 8.66, "asymmetry": 0.1, "isotope": "17O", "quadrupole_coupling_size_MHz": 5.36, "highest_NQR_line_MHz": 1.6}, "Cl": {"Vzz_1e21_V_per_m2": 4.37, "asymmetry": 0.56, "Vzz_axis": "at 70° to its shortest bond (to As)", "isotope": "35Cl", "quadrupole_coupling_size_MHz": 8.63, "highest_NQR_line_MHz": 4.54}}}, "ground_state": {"method": "r²SCAN", "program": "dft", "energy_above_hull_meV_per_atom": 0, "magnetic_order": "none"}, "notes_on_the_results": {"notes": ["By Löwdin's projections, Cl's p orbital along the axis of Vzz holds 1.83 electrons, and the two across it 1.86 each on average. These counts move charge from anions to cations, so they compare only between sites with like neighbours, and to about 0.03 electron. In our tests an imbalance of under 0.2 electron followed the gradient poorly.", "Where the asymmetry is near 1, Vzz's sign and axis say little."]}, "run_times": {"this_property": ["r²SCAN single point with electric field gradients (18 atoms, 192 k-points): 18 s on 16 vCPUs (Intel Xeon).", "r²SCAN single point (18 atoms, 192 k-points): 17 s on 16 vCPUs (Intel Xeon).", "Together these used 9.3 vCPU-minutes."]}}